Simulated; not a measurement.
{"formula": "Ba(O2)5", "space_group": "P4/mcc", "property": "shifts of the vibrations at Γ with pressure", "method": {"name": "harmonic modes at Γ, from force constants by displacements in r²SCAN+rVV10, in cells with 1% less and more volume, with the shape and atoms relaxed, in the same magnetic order", "program": "The DFT code, with our own scripts for the modes and their slopes", "known_error": "We haven't tested a magnet's slopes against measurement, but in 14 insulators without moments, half of 62 measured slopes, all under 10 cm⁻¹ per GPa, were met within 0.4."}, "notes": ["A Grüneisen parameter is −d ln ν/d ln V, and a slope is that times the frequency over the bulk modulus, both at zero pressure and 0 K.", "A line whose frequency is imaginary or zero is given no shift.", "Under 50 cm⁻¹ neither a Grüneisen parameter nor a slope counts as a value, since a small error in the forces can change them much.", "In our tests, two codes' Grüneisen parameters differed by up to 0.15 for lines above 170 cm⁻¹, and mostly by up to 0.4 for those from 90 to 150, and none under 90 was compared. For a line near 90 cm⁻¹ that pressure softens fast, they were −5.9 and −4.4.", "Polar modes are taken at their transverse frequencies.", "A negative frequency is an imaginary one.", "The remaining notes are on the crystal's structure and ground state.", "Where the moments lie on non-metals, the gap in r²SCAN+rVV10 can be far narrower than a hybrid functional's.", "r²SCAN+rVV10 can choose the wrong magnetic order, or give one to a crystal that really has none."], "caution": "Some of these results are doubtful; see the notes after them.", "structure": {"cell": {"a": 5.759, "c": 10.014}, "sites": [["Ba", "2a", 0, 0, 0.25], ["O", "4h", 0.5, 0.5, 0.0601], ["O", "16n", 0.0413, 0.3994, 0.1014]], "relaxed_in": "r²SCAN+rVV10", "starting_structure": "a calculated one from the Materials Project"}, "values": {"highest_mode_slope_cm-1_per_GPa": -3.6, "highest_mode_gruneisen_parameter": -0.08, "least_gruneisen_parameter_of_modes_from_50_cm-1": -0.08, "modes": [{"frequency_cm-1": -16, "symmetry": "Eg", "allowed_in": "Raman", "gruneisen_parameter": null, "slope_cm-1_per_GPa": null, "kinetic_energy_and_motion": "Ba 52%, O 48%"}, {"frequency_cm-1": 5, "symmetry": "B2u", "allowed_in": "neither Raman nor infrared", "gruneisen_parameter": null, "slope_cm-1_per_GPa": null, "kinetic_energy_and_motion": "O 100%; shifts O₂ groups"}, {"frequency_cm-1": 17, "symmetry": "Eu", "allowed_in": "infrared", "gruneisen_parameter": null, "slope_cm-1_per_GPa": null, "kinetic_energy_and_motion": "O 98%; shifts O₂ groups"}, {"frequency_cm-1": 32, "symmetry": "Eu", "allowed_in": "infrared", "gruneisen_parameter": null, "slope_cm-1_per_GPa": null, "kinetic_energy_and_motion": "O 78%, Ba 22%; shifts O₂ groups"}, {"frequency_cm-1": 41, "symmetry": "A1u", "allowed_in": "neither Raman nor infrared", "gruneisen_parameter": null, "slope_cm-1_per_GPa": null, "kinetic_energy_and_motion": "O 100%; shifts O₂ groups"}, {"frequency_cm-1": 47, "symmetry": "A2u", "allowed_in": "infrared", "gruneisen_parameter": null, "slope_cm-1_per_GPa": null, "kinetic_energy_and_motion": "O 90%; shifts O₂ groups"}, {"frequency_cm-1": 80, "symmetry": "A2u", "allowed_in": "infrared", "gruneisen_parameter": 6.0, "slope_cm-1_per_GPa": 14.6, "kinetic_energy_and_motion": "O 57%, Ba 43%; shifts O₂ groups"}, {"frequency_cm-1": 84, "symmetry": "Eg", "allowed_in": "Raman", "gruneisen_parameter": 0.9, "slope_cm-1_per_GPa": 2.2, "kinetic_energy_and_motion": "O 97%; shifts O₂ groups"}, {"frequency_cm-1": 89, "symmetry": "Eg", "allowed_in": "Raman", "gruneisen_parameter": 2.4, "slope_cm-1_per_GPa": 6.3, "kinetic_energy_and_motion": "O 100%; shifts O₂ groups"}, {"frequency_cm-1": 106, "symmetry": "A2g", "allowed_in": "neither Raman nor infrared", "gruneisen_parameter": 0.6, "slope_cm-1_per_GPa": 2.0, "kinetic_energy_and_motion": "Ba 80%, O 20%"}, {"frequency_cm-1": 106, "symmetry": "B1g", "allowed_in": "Raman", "gruneisen_parameter": 2.7, "slope_cm-1_per_GPa": 8.6, "kinetic_energy_and_motion": "O 100%; turns O₂ groups"}, {"frequency_cm-1": 108, "symmetry": "Eg", "allowed_in": "Raman", "gruneisen_parameter": 1.0, "slope_cm-1_per_GPa": 3.2, "kinetic_energy_and_motion": "O 99%; shifts O₂ groups"}, {"frequency_cm-1": 110, "symmetry": "B2g", "allowed_in": "Raman", "gruneisen_parameter": 2.4, "slope_cm-1_per_GPa": 8.1, "kinetic_energy_and_motion": "O 100%; turns O₂ groups"}, {"frequency_cm-1": 121, "symmetry": "B1u", "allowed_in": "neither Raman nor infrared", "gruneisen_parameter": 3.7, "slope_cm-1_per_GPa": 13.6, "kinetic_energy_and_motion": "O 100%; shifts O₂ groups"}, {"frequency_cm-1": 129, "symmetry": "Eg", "allowed_in": "Raman", "gruneisen_parameter": 1.5, "slope_cm-1_per_GPa": 5.9, "kinetic_energy_and_motion": "O 56%, Ba 44%"}, {"frequency_cm-1": 141, "symmetry": "Eu", "allowed_in": "infrared", "gruneisen_parameter": 2.8, "slope_cm-1_per_GPa": 12.1, "kinetic_energy_and_motion": "O 100%; shifts O₂ groups"}, {"frequency_cm-1": 142, "symmetry": "A1g", "allowed_in": "Raman", "gruneisen_parameter": 1.9, "slope_cm-1_per_GPa": 8.3, "kinetic_energy_and_motion": "O 100%; turns O₂ groups"}, {"frequency_cm-1": 148, "symmetry": "A1u", "allowed_in": "neither Raman nor infrared", "gruneisen_parameter": 1.8, "slope_cm-1_per_GPa": 8.2, "kinetic_energy_and_motion": "O 100%; shifts O₂ groups"}, {"frequency_cm-1": 148, "symmetry": "Eu", "allowed_in": "infrared", "gruneisen_parameter": 2.8, "slope_cm-1_per_GPa": 12.8, "kinetic_energy_and_motion": "O 87%; shifts O₂ groups"}, {"frequency_cm-1": 149, "symmetry": "A2g", "allowed_in": "neither Raman nor infrared", "gruneisen_parameter": 2.2, "slope_cm-1_per_GPa": 9.9, "kinetic_energy_and_motion": "O 80%, Ba 20%; turns O₂ groups"}, {"frequency_cm-1": 168, "symmetry": "Eu", "allowed_in": "infrared", "gruneisen_parameter": 2.6, "slope_cm-1_per_GPa": 13.1, "kinetic_energy_and_motion": "O 100%; shifts O₂ groups"}, {"frequency_cm-1": 172, "symmetry": "Eu", "allowed_in": "infrared", "gruneisen_parameter": 2.83, "slope_cm-1_per_GPa": 14.8, "kinetic_energy_and_motion": "O 85%, Ba 15%; shifts O₂ groups"}, {"frequency_cm-1": 192, "symmetry": "Eu", "allowed_in": "infrared", "gruneisen_parameter": 1.31, "slope_cm-1_per_GPa": 7.6, "kinetic_energy_and_motion": "O 100%; turns O₂ groups"}, {"frequency_cm-1": 195, "symmetry": "Eg", "allowed_in": "Raman", "gruneisen_parameter": 2.71, "slope_cm-1_per_GPa": 16.0, "kinetic_energy_and_motion": "O 100%; turns O₂ groups"}, {"frequency_cm-1": 195, "symmetry": "Eg", "allowed_in": "Raman", "gruneisen_parameter": 2.7, "slope_cm-1_per_GPa": 16.0, "kinetic_energy_and_motion": "O 100%; turns O₂ groups"}, {"frequency_cm-1": 233, "symmetry": "Eu", "allowed_in": "infrared", "gruneisen_parameter": 0.84, "slope_cm-1_per_GPa": 5.9, "kinetic_energy_and_motion": "O 99%; turns O₂ groups"}, {"frequency_cm-1": 394, "symmetry": "B1u", "allowed_in": "neither Raman nor infrared", "gruneisen_parameter": 0.25, "slope_cm-1_per_GPa": 2.9, "kinetic_energy_and_motion": "O 100%; turns O₂ groups"}, {"frequency_cm-1": 396, "symmetry": "B2u", "allowed_in": "neither Raman nor infrared", "gruneisen_parameter": 0.26, "slope_cm-1_per_GPa": 3.1, "kinetic_energy_and_motion": "O 100%; turns O₂ groups"}, {"frequency_cm-1": 401, "symmetry": "A2u", "allowed_in": "infrared", "gruneisen_parameter": 0.4, "slope_cm-1_per_GPa": 4.8, "kinetic_energy_and_motion": "O 100%; turns O₂ groups"}, {"frequency_cm-1": 401, "symmetry": "A1u", "allowed_in": "neither Raman nor infrared", "gruneisen_parameter": 0.44, "slope_cm-1_per_GPa": 5.3, "kinetic_energy_and_motion": "O 100%; turns O₂ groups"}, {"frequency_cm-1": 442, "symmetry": "B2g", "allowed_in": "Raman", "gruneisen_parameter": 0.77, "slope_cm-1_per_GPa": 10.4, "kinetic_energy_and_motion": "O 100%; shifts O₂ groups"}, {"frequency_cm-1": 444, "symmetry": "B1g", "allowed_in": "Raman", "gruneisen_parameter": 0.86, "slope_cm-1_per_GPa": 11.5, "kinetic_energy_and_motion": "O 100%; shifts O₂ groups"}, {"frequency_cm-1": 444, "symmetry": "A2g", "allowed_in": "neither Raman nor infrared", "gruneisen_parameter": 0.8, "slope_cm-1_per_GPa": 10.7, "kinetic_energy_and_motion": "O 100%; shifts O₂ groups"}, {"frequency_cm-1": 445, "symmetry": "A1g", "allowed_in": "Raman", "gruneisen_parameter": 0.87, "slope_cm-1_per_GPa": 11.8, "kinetic_energy_and_motion": "O 100%; shifts O₂ groups"}, {"frequency_cm-1": 683, "symmetry": "Eg", "allowed_in": "Raman", "gruneisen_parameter": 0.36, "slope_cm-1_per_GPa": 7.4, "kinetic_energy_and_motion": "O 100%; turns O₂ groups"}, {"frequency_cm-1": 684, "symmetry": "Eg", "allowed_in": "Raman", "gruneisen_parameter": 0.36, "slope_cm-1_per_GPa": 7.4, "kinetic_energy_and_motion": "O 100%; turns O₂ groups"}, {"frequency_cm-1": 1020, "symmetry": "B2u", "allowed_in": "neither Raman nor infrared", "gruneisen_parameter": 0.81, "slope_cm-1_per_GPa": 25.0, "kinetic_energy_and_motion": "O 100%; stretches O–O"}, {"frequency_cm-1": 1105, "symmetry": "B1u", "allowed_in": "neither Raman nor infrared", "gruneisen_parameter": 0.59, "slope_cm-1_per_GPa": 19.8, "kinetic_energy_and_motion": "O 100%; stretches O–O"}, {"frequency_cm-1": 1132, "symmetry": "A2u", "allowed_in": "infrared", "gruneisen_parameter": 0.17, "slope_cm-1_per_GPa": 6.0, "kinetic_energy_and_motion": "O 100%; stretches O–O"}, {"frequency_cm-1": 1287, "symmetry": "A1u", "allowed_in": "neither Raman nor infrared", "gruneisen_parameter": 0.12, "slope_cm-1_per_GPa": 4.6, "kinetic_energy_and_motion": "O 100%; stretches O–O"}, {"frequency_cm-1": 1400, "symmetry": "A2g", "allowed_in": "neither Raman nor infrared", "gruneisen_parameter": 0.01, "slope_cm-1_per_GPa": 0.3, "kinetic_energy_and_motion": "O 100%; stretches O–O"}, {"frequency_cm-1": 1405, "symmetry": "B2g", "allowed_in": "Raman", "gruneisen_parameter": 0.01, "slope_cm-1_per_GPa": 0.6, "kinetic_energy_and_motion": "O 100%; stretches O–O"}, {"frequency_cm-1": 1414, "symmetry": "B1g", "allowed_in": "Raman", "gruneisen_parameter": 0.03, "slope_cm-1_per_GPa": 1.2, "kinetic_energy_and_motion": "O 100%; stretches O–O"}, {"frequency_cm-1": 1419, "symmetry": "A1g", "allowed_in": "Raman", "gruneisen_parameter": 0.01, "slope_cm-1_per_GPa": 0.5, "kinetic_energy_and_motion": "O 100%; stretches O–O"}, {"frequency_cm-1": 1574, "symmetry": "A2g", "allowed_in": "neither Raman nor infrared", "gruneisen_parameter": -0.08, "slope_cm-1_per_GPa": -3.8, "kinetic_energy_and_motion": "O 100%; stretches O–O"}, {"frequency_cm-1": 1574, "symmetry": "A1g", "allowed_in": "Raman", "gruneisen_parameter": -0.08, "slope_cm-1_per_GPa": -3.6, "kinetic_energy_and_motion": "O 100%; stretches O–O"}], "bulk_modulus_GPa": 33, "percent_change_of_axes_for_1_percent_of_volume": {"a": 0.35, "c": 0.3}}, "ground_state": {"method": "r²SCAN+rVV10", "program": "dft", "energy_above_hull_meV_per_atom": 167, "magnetic_order": "ferrimagnetic", "kind_of_order_is_decided_in_this_method": false}, "notes_on_the_results": {"notes": ["In frozen waves, with the same functional and other k-points, the mode nearest to the one at 5 cm⁻¹ lies at 16, so that frequency is doubtful.", "The line at 5 cm⁻¹ would turn imaginary within the range of volume, so its slope holds only close to the relaxed crystal.", "The lowest frequency is too near zero to tell whether the crystal would distort, since for such a vibration a real one under 23 cm⁻¹ can't be told from an imaginary one.", "Its harmonic spectrum, by frozen waves, leaves it unsettled whether any mode is imaginary. The lowest came out at 27i cm⁻¹ at A.", "The remaining notes are on the crystal's structure and ground state.", "The magnetic order is undecided, since the lowest states are too close to rank with confidence.", "The gap depends on the order: in r²SCAN+rVV10 and on the same k-points, another state, with opposed spins and no net moment, has a gap that is 0.15 eV wider."]}, "run_times": {"this_property": ["r²SCAN+rVV10 relaxation in a fixed cell, 5 runs (22 atoms, 128 k-points, spin-polarised): from 15 s (1 step) to 34 s (5 steps) on 16 vCPUs (AMD EPYC), summing to 1.9 min.", "r²SCAN+rVV10 finite-difference Γ-point phonons with their ground state, 4 runs (22 atoms, spin-polarised): from 5.1 min (128 k-points) to 14 min (486 k-points) on 16 vCPUs (AMD EPYC), summing to 45 min.", "Together these used 12 vCPU-hours."]}}